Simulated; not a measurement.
{"formula": "Sr2BeZrS5", "space_group": "Cmc2_1", "property": "electric field gradients and quadrupole couplings", "method": {"name": "r²SCAN", "program": "dft", "known_error": "In our tests on 74 crystals, 83 quadrupole couplings of various elements lay typically 10% from the measured ones, and within 25% four times in five, though small ones can be far off."}, "notes": ["The gradients are for atoms at rest. Vzz is the tensor's principal value of largest size. A coupling is the size of eQVzz/h, for the isotope's tabulated quadrupole moment Q (Stone, IAEA, INDC(NDS)-0833, 2021). A site's number counts its element's sites in the structure's order.", "The remaining notes are on the crystal's structure and ground state.", "The gap in r²SCAN is typically 20 to 30% too narrow, by our tests."], "caution": "Some of these results are doubtful; see the notes after them.", "values": {"sites": {"Sr1": {"Vzz_1e21_V_per_m2": 5.89, "asymmetry": 0.83, "isotope": "87Sr", "quadrupole_coupling_size_MHz": 43.4, "highest_NQR_line_MHz": 6.82}, "Sr2": {"Vzz_1e21_V_per_m2": 4.24, "asymmetry": 0.21, "isotope": "87Sr", "quadrupole_coupling_size_MHz": 31.2, "highest_NQR_line_MHz": 5.19}, "Be": {"Vzz_1e21_V_per_m2": -0.33, "asymmetry": 0.78, "isotope": "9Be", "quadrupole_coupling_size_MHz": 0.417, "highest_NQR_line_MHz": 0.229}, "Zr": {"Vzz_1e21_V_per_m2": -7.84, "asymmetry": 0.19, "isotope": "91Zr", "quadrupole_coupling_size_MHz": 33.4, "highest_NQR_line_MHz": 9.94}, "S1": {"Vzz_1e21_V_per_m2": 5.2, "asymmetry": 0.41, "Vzz_axis": "along a", "isotope": "33S", "quadrupole_coupling_size_MHz": 8.73, "highest_NQR_line_MHz": 4.49}, "S2": {"Vzz_1e21_V_per_m2": -3.1, "asymmetry": 0.63, "Vzz_axis": "along b", "isotope": "33S", "quadrupole_coupling_size_MHz": 5.2, "highest_NQR_line_MHz": 2.77}, "S3": {"Vzz_1e21_V_per_m2": -1.36, "asymmetry": 0.07, "Vzz_axis": "at 55° to its shortest bond (to Be)", "isotope": "33S", "quadrupole_coupling_size_MHz": 2.29, "highest_NQR_line_MHz": 1.14}, "S4": {"Vzz_1e21_V_per_m2": 1.53, "asymmetry": 0.45, "Vzz_axis": "at 78° to its shortest bond (to Zr)", "isotope": "33S", "quadrupole_coupling_size_MHz": 2.57, "highest_NQR_line_MHz": 1.33}, "S5": {"Vzz_1e21_V_per_m2": 3.76, "asymmetry": 0.67, "Vzz_axis": "towards a neighbouring Be", "isotope": "33S", "quadrupole_coupling_size_MHz": 6.31, "highest_NQR_line_MHz": 3.38}}}, "structure": {"cell": {"a": 3.84, "b": 16.953, "c": 12.292}, "sites": [["Sr", "4a", 0, 0.1132, 0], ["Sr", "4a", 0, 0.1197, 0.3543], ["Be", "4a", 0, 0.4376, 0.2608], ["Zr", "4a", 0, 0.1982, 0.6607], ["S", "4a", 0, 0.0473, 0.6699], ["S", "4a", 0, 0.2979, 0.02], ["S", "4a", 0, 0.311, 0.3059], ["S", "4a", 0, 0.3458, 0.6754], ["S", "4a", 0, 0.4967, 0.405]], "relaxed_in": "r²SCAN", "starting_structure": "a calculated one from the Alexandria database"}, "ground_state": {"method": "r²SCAN", "program": "dft", "energy_above_hull_meV_per_atom": 40, "magnetic_order": "none"}, "notes_on_the_results": {"notes": ["By Löwdin's projections, S1's p orbital along the axis of Vzz holds 1.42 electrons, and the two across it 1.60 each on average; S2's p orbital along the axis of Vzz holds 1.64 electrons, and the two across it 1.56 each on average; S5's p orbital along the axis of Vzz holds 1.50 electrons, and the two across it 1.62 each on average. These counts move charge from anions to cations, so they compare only between sites with like neighbours, and to about 0.03 electron. In our tests an imbalance of under 0.2 electron followed the gradient poorly.", "Where the asymmetry is near 1, Vzz's sign and axis say little."]}, "run_times": {"this_property": ["r²SCAN single point with electric field gradients (18 atoms, 120 k-points): 53 s on 4 vCPUs (Intel Xeon).", "r²SCAN single point (18 atoms, 120 k-points): 84 s on 4 vCPUs (Intel Xeon).", "Together these used 9.1 vCPU-minutes."]}}